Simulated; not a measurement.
{"material": "amorphous AlSmO₃ on GaN", "family": "amorphous insulators on GaN and silicon carbide", "design": {"channel": "GaN", "host": "Al", "guest": "Sm", "share": 0.5, "nitrogen": 0}, "what": "one cell of amorphous AlSmO₃", "formula": "Al21Sm21O63", "method": "Quenched from the melt with the learned potential PET-MAD, which also gave the vibrations, and relaxed with its cell in r²SCAN (our DFT code). The gap with vibrations is from one snapshot, so its difference from the gap at rest is noisy. A gap is at Γ. It passes over one filled level for every 20 anions, and up to as many empty ones that are spread over fewer than ten atoms. The optical permittivity is from r²SCAN in VASP.", "check_against_measurements": {"summary": "Barriers for holes were compared with 18 photoemission values from three groups, mostly of simple oxides on GaN. A change of insulator within one group's values was 0.63 eV off, against 1.03 eV for predicting no change, but among the metal oxides alone it was hardly better than predicting no change. Barriers for electrons failed the same check (1.6 eV off, no better than no change), and oxynitrides, the interface's own dipole and the other properties are unchecked.", "properties": {"barrier for holes": {"bar": "missed, with an error in a change of 0.63 eV, where 0.5 was allowed and predicting no change gives 1.03", "least_change_taken_as_resolved": "0.65 eV"}}, "failed": {"barrier for electrons": "an error in a change of 1.63 eV, against a bar of 0.50 and 1.60 for predicting no change"}}, "known_limit": "Against 12 measured cases on GaN and SiC, ten of this method's conduction edges were within about 0.8 eV, as often high as low. MgO's was about 3 eV too low, and that of an oxide of Al and Ti 1.5 eV too high. So a change in the barrier for electrons between insulators was no better than predicting none. Where our DFT code holds a lanthanide's 4f shell in the core, it uses pslibrary's PAW files with an added f projector. That projector was set by agreement with VASP, so a repeat in VASP isn't wholly independent.", "caveats": ["The learned potential treated Sm as Y. DFT has Sm with its 4f shell in the core, so the edges leave out any 4f levels.", "By our own rule, a cell is partly crystallised if its cations' strongest Bragg peak is over half a perfect crystal's. Glassy ones have 0.15 to 0.4 of it, and some lie between.", "The hybrid's gaps of these glasses can miss those of real films by about 2 eV either way. Silica's is 9.9 eV against a measured 8.9 (Afanas'ev and Stesmans, 2000), and MgO's barriers on GaN are 2.3 eV for holes and 0.1 for electrons, against a measured 1.2 and 2.8 (Supardan and colleagues, 2019)."], "quench_ps": 13.8, "partly_crystallised": false, "density_g_cm3": 5.459, "optical_permittivity_zz": 3.401, "gap_ev": {"r2scan": 4.557, "hse06": 5.577, "dielectric_dependent_pbe0": 6.73, "dielectric_dependent_pbe0_with_vibrations": 6.413}, "cations": {"Al": {"anions_around": 4.238, "median_bond_angstrom": 1.777}, "Sm": {"anions_around": 6.857, "median_bond_angstrom": 2.407}}, "largest_force_left_ev_angstrom": 0.027, "structure_from_learned_potential": {"lattice_angstrom": [[11.107, 0.0, 0.0], [0.0, 11.107, 0.0], [0.0, 0.0, 11.107]], "sites_fractional": [["O", 0.3159, 0.9026, 0.3832], ["Al", 0.7155, 0.0066, 0.0146], ["Al", 0.207, 0.7791, 0.0778], ["Sm", 0.6619, 0.9641, 0.5051], ["Al", 0.3339, 0.8748, 0.5353], ["O", 0.8545, 0.1992, 0.7399], ["O", 0.9906, 0.1594, 0.0414], ["Al", 0.3417, 0.4292, 0.3078], ["O", 0.8183, 0.8439, 0.4698], ["O", 0.3708, 0.3356, 0.1812], ["Al", 0.9061, 0.9635, 0.3794], ["O", 0.233, 0.8312, 0.929], ["O", 0.3897, 0.5695, 0.7777], ["Al", 0.4148, 0.5579, 0.9432], ["O", 0.2078, 0.3388, 0.376], ["O", 0.608, 0.1138, 0.3786], ["O", 0.444, 0.9768, 0.5786], ["O", 0.1054, 0.469, 0.1353], ["O", 0.8386, 0.0812, 0.4675], ["Al", 0.7256, 0.4153, 0.8823], ["O", 0.2649, 0.5541, 0.3831], ["O", 0.736, 0.6819, 0.1315], ["Al", 0.2586, 0.2335, 0.4846], ["O", 0.9559, 0.586, 0.2958], ["O", 0.7282, 0.1539, 0.0762], ["O", 0.0711, 0.7011, 0.7606], ["O", 0.1129, 0.0167, 0.8558], ["Sm", 0.0664, 0.266, 0.2383], ["O", 0.841, 0.9112, 0.2411], ["O", 0.374, 0.1547, 0.4155], ["O", 0.6402, 0.3616, 0.2478], ["Sm", 0.5218, 0.2285, 0.5246], ["Sm", 0.7669, 0.2305, 0.3371], ["Sm", 0.4551, 0.0239, 0.2902], ["O", 0.8739, 0.3522, 0.9263], ["O", 0.3367, 0.8612, 0.1467], ["O", 0.334, 0.2839, 0.6262], ["O", 0.7284, 0.5196, 0.7684], ["Sm", 0.0768, 0.4948, 0.4454], ["O", 0.2106, 0.8872, 0.6376], ["Al", 0.5754, 0.4723, 0.343], ["Sm", 0.7635, 0.4975, 0.5717], ["O", 0.1849, 0.5093, 0.6261], ["O", 0.4459, 0.1144, 0.0974], ["O", 0.4051, 0.0618, 0.8128], ["O", 0.7316, 0.7644, 0.8778], ["Sm", 0.7911, 0.4997, 0.187], ["Al", 0.3139, 0.204, 0.115], ["O", 0.0441, 0.9032, 0.4279], ["Sm", 0.9559, 0.2056, 0.5647], ["Sm", 0.2742, 0.3604, 0.8094], ["Al", 0.5105, 0.9734, 0.7233], ["O", 0.1781, 0.7223, 0.2301], ["O", 0.533, 0.6571, 0.9617], ["Sm", 0.5516, 0.3064, 0.0652], ["Sm", 0.3805, 0.5302, 0.5666], ["O", 0.6442, 0.8692, 0.6798], ["Al", 0.9555, 0.3143, 0.7971], ["O", 0.2787, 0.6114, 0.0052], ["O", 0.8782, 0.3188, 0.1827], ["Sm", 0.2331, 0.0686, 0.7108], ["Sm", 0.5849, 0.6754, 0.7545], ["O", 0.9597, 0.6079, 0.5705], ["O", 0.6915, 0.0244, 0.8567], ["O", 0.578, 0.5712, 0.5857], ["Sm", 0.1605, 0.9528, 0.2792], ["Al", 0.6543, 0.7442, 0.0147], ["O", 0.6429, 0.2812, 0.8592], ["O", 0.2159, 0.1298, 0.211], ["Al", 0.8566, 0.2455, 0.0463], ["O", 0.6138, 0.107, 0.6576], ["O", 0.9816, 0.0785, 0.2688], ["Al", 0.9423, 0.9868, 0.1358], ["Al", 0.0646, 0.6185, 0.1923], ["Sm", 0.2721, 0.7357, 0.7635], ["Al", 0.1353, 0.5404, 0.9949], ["Al", 0.7034, 0.1644, 0.7749], ["Al", 0.1048, 0.1508, 0.9328], ["O", 0.4506, 0.8349, 0.7982], ["O", 0.1079, 0.4754, 0.8552], ["O", 0.0568, 0.6763, 0.0376], ["Sm", 0.729, 0.7583, 0.31], ["Al", 0.7576, 0.8908, 0.7895], ["O", 0.6047, 0.8974, 0.0509], ["O", 0.7058, 0.3229, 0.5028], ["Sm", 0.9904, 0.804, 0.5893], ["O", 0.1414, 0.1479, 0.5464], ["O", 0.4576, 0.3996, 0.4279], ["O", 0.4649, 0.5538, 0.262], ["O", 0.0784, 0.906, 0.1035], ["Al", 0.05, 0.546, 0.7064], ["O", 0.0961, 0.2397, 0.7959], ["O", 0.9566, 0.4076, 0.671], ["O", 0.3634, 0.7218, 0.5455], ["O", 0.5648, 0.8558, 0.3524], ["Sm", 0.0174, 0.849, 0.9044], ["O", 0.2372, 0.2247, 0.9772], ["O", 0.8626, 0.949, 0.0037], ["Sm", 0.3656, 0.7172, 0.3109], ["Sm", 0.4116, 0.937, 0.9742], ["O", 0.9613, 0.3237, 0.4092], ["O", 0.9038, 0.8956, 0.7385], ["O", 0.6842, 0.4471, 0.0287], ["O", 0.7074, 0.5596, 0.3673], ["O", 0.4182, 0.401, 0.9434]]}, "structure_after_r2scan": {"lattice_angstrom": [[11.217, -0.307, -0.13], [-0.307, 11.283, 0.032], [-0.13, 0.032, 11.383]], "sites_fractional": [["O", 0.2948, 0.8976, 0.3911], ["Al", 0.7293, 0.0091, 0.0198], ["Al", 0.2128, 0.823, 0.1095], ["Sm", 0.6511, 0.9607, 0.5077], ["Al", 0.3269, 0.8685, 0.5398], ["O", 0.8508, 0.2069, 0.7382], ["O", 0.9982, 0.1854, 0.0311], ["Al", 0.3474, 0.4289, 0.3069], ["O", 0.8052, 0.838, 0.4794], ["O", 0.3661, 0.3416, 0.1796], ["Al", 0.892, 0.9562, 0.3923], ["O", 0.2337, 0.8178, 0.9551], ["O", 0.4153, 0.5681, 0.767], ["Al", 0.4194, 0.5531, 0.9293], ["O", 0.2116, 0.3367, 0.3768], ["O", 0.5979, 0.1157, 0.3804], ["O", 0.4433, 0.9705, 0.5783], ["O", 0.1173, 0.4578, 0.1108], ["O", 0.8268, 0.0767, 0.4636], ["Al", 0.7292, 0.4145, 0.8747], ["O", 0.2725, 0.5472, 0.3826], ["O", 0.7241, 0.6887, 0.1347], ["Al", 0.2616, 0.2472, 0.4923], ["O", 0.9853, 0.565, 0.2841], ["O", 0.7322, 0.1553, 0.0745], ["O", 0.0631, 0.6913, 0.7705], ["O", 0.1218, 0.0128, 0.8747], ["Sm", 0.0686, 0.2817, 0.2185], ["O", 0.8428, 0.8905, 0.2584], ["O", 0.3513, 0.1466, 0.4234], ["O", 0.6426, 0.3647, 0.2367], ["Sm", 0.5245, 0.224, 0.5273], ["Sm", 0.7696, 0.2295, 0.3265], ["Sm", 0.4416, 0.0259, 0.2839], ["O", 0.868, 0.3494, 0.9176], ["O", 0.3541, 0.8794, 0.1594], ["O", 0.3364, 0.3025, 0.6224], ["O", 0.7325, 0.5182, 0.7625], ["Sm", 0.0787, 0.4911, 0.4451], ["O", 0.2078, 0.8817, 0.6415], ["Al", 0.5823, 0.4654, 0.3343], ["Sm", 0.7693, 0.4977, 0.5659], ["O", 0.1901, 0.5221, 0.6451], ["O", 0.4378, 0.1232, 0.0944], ["O", 0.4099, 0.0598, 0.807], ["O", 0.7337, 0.7737, 0.8881], ["Sm", 0.8, 0.5099, 0.1739], ["Al", 0.3105, 0.2117, 0.1064], ["O", 0.0287, 0.9226, 0.4539], ["Sm", 0.951, 0.2046, 0.5671], ["Sm", 0.2662, 0.3755, 0.8085], ["Al", 0.5074, 0.9714, 0.7222], ["O", 0.2051, 0.6945, 0.1958], ["O", 0.522, 0.6666, 0.9667], ["Sm", 0.5559, 0.3059, 0.0544], ["Sm", 0.3913, 0.528, 0.5629], ["O", 0.6447, 0.8766, 0.6909], ["Al", 0.9612, 0.3241, 0.7956], ["O", 0.2606, 0.5654, 0.9269], ["O", 0.8772, 0.3246, 0.1711], ["Sm", 0.2304, 0.066, 0.7197], ["Sm", 0.5949, 0.6763, 0.7516], ["O", 0.9642, 0.6063, 0.5684], ["O", 0.7112, 0.0299, 0.8649], ["O", 0.5897, 0.5861, 0.5736], ["Sm", 0.1627, 0.0351, 0.3625], ["Al", 0.6502, 0.751, 0.0174], ["O", 0.6422, 0.2795, 0.8544], ["O", 0.2092, 0.1379, 0.1972], ["Al", 0.8602, 0.2489, 0.0386], ["O", 0.6131, 0.1038, 0.6663], ["O", 0.9728, 0.0784, 0.272], ["Al", 0.948, 0.9624, 0.1636], ["Al", 0.082, 0.5986, 0.1726], ["Sm", 0.2718, 0.7195, 0.7716], ["Al", 0.1123, 0.5318, 0.971], ["Al", 0.7055, 0.165, 0.7803], ["Al", 0.1035, 0.1541, 0.9291], ["O", 0.4481, 0.8368, 0.7981], ["O", 0.0653, 0.4553, 0.8428], ["O", 0.0265, 0.645, 0.0301], ["Sm", 0.7045, 0.7483, 0.3179], ["Al", 0.7601, 0.8986, 0.7978], ["O", 0.6117, 0.9024, 0.0507], ["O", 0.707, 0.3201, 0.4954], ["Sm", 0.9859, 0.804, 0.6038], ["O", 0.1431, 0.1497, 0.5403], ["O", 0.4645, 0.3929, 0.4195], ["O", 0.4768, 0.5593, 0.272], ["O", 0.0803, 0.8951, 0.1301], ["Al", 0.0441, 0.5438, 0.7017], ["O", 0.0896, 0.2311, 0.7876], ["O", 0.9586, 0.4011, 0.655], ["O", 0.3609, 0.7215, 0.5473], ["O", 0.5474, 0.8567, 0.353], ["Sm", 0.0145, 0.8352, 0.923], ["O", 0.2404, 0.2303, 0.9666], ["O", 0.8722, 0.953, 0.0274], ["Sm", 0.3695, 0.7211, 0.3158], ["Sm", 0.4184, 0.9392, 0.974], ["O", 0.9623, 0.3176, 0.403], ["O", 0.9054, 0.8949, 0.7531], ["O", 0.6904, 0.4568, 0.0137], ["O", 0.7194, 0.5501, 0.3622], ["O", 0.4287, 0.4016, 0.9367]]}, "run_times": ["r²SCAN and HSE06 on the channel's crystal in our DFT code (4 atoms): 11 s on 16 vCPUs (Intel Xeon).", "melt, quench and vibrations of the glass with PET-MAD, 6 runs (105 atoms): 2,243 to 2,611 s each on 4 vCPUs (AMD EPYC).", "r²SCAN relaxation of the glass in our DFT code, 6 runs (105 atoms): 200 to 678 s each on 16 vCPUs (AMD EPYC, Intel Xeon).", "levels of the glass in our DFT code, once with HSE06 and twice with dielectric-dependent PBE0, 6 runs (105 atoms): 163 to 250 s each on 16 vCPUs (AMD EPYC).", "melt and quench of the insulator on the channel with PET-MAD, 10 runs (292 atoms): 1,273 to 4,472 s each on 16 vCPUs (AMD EPYC).", "r²SCAN relaxation of the stack in our DFT code, 10 runs (382 atoms): 460 to 1,142 s each on 16 vCPUs (AMD EPYC, Intel Xeon)."]}